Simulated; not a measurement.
{"formula": "AgCuIn2Te4", "space_group": "I-42m", "property": "infrared spectrum", "method": {"name": "r²SCAN+rVV10, from the harmonic vibrations at Γ and the Born charges, with the response to a field in r²SCAN", "program": "dft", "known_error": "In our tests of r²SCAN on 200 measured infrared and Raman lines of 41 crystals, half of the frequencies were within 1.6% and nine in ten within 7%, soft ones worst, but no intensity was compared with a measurement."}, "notes": ["By symmetry, the optical modes are 2A1 + 2B1, seen in Raman spectra alone; 4B2 + 6E, seen in both Raman and infrared spectra; and A2, seen in neither.", "Only a few kinds of bond are examined in naming a mode's motion, so it may also stretch others.", "The lines are at their harmonic, transverse frequencies. Stability away from Γ wasn't calculated. Intensities are areas, averaged over directions and for a mole of the formula as it's written. A relative one has the largest as 100, and is null where symmetry forbids the line. Brackets give the direction of the field that is absorbed. Only the main shares of the kinetic energy are given.", "The remaining notes are on the crystal's structure and ground state.", "The ground state's two gaps alone don't show whether spin–orbit coupling has inverted the bands.", "r²SCAN+rVV10 puts Cu's and Ag's filled d levels too high, so such a compound's gap is typically 0.6 to 1.1 eV too narrow, and can close.", "With spin–orbit coupling a gap in r²SCAN+rVV10 is usually too narrow, unless the bands are inverted, so it needn't be nearer the real one than the gap without."], "caution": "Some of these results are doubtful; see the notes after them.", "structure": {"cell": {"a": 6.332, "c": 12.583}, "sites": [["Ag", "2a", 0, 0, 0], ["Cu", "2b", 0, 0, 0.5], ["In", "4d", 0, 0.5, 0.25], ["Te", "8i", 0.2365, 0.2365, 0.3855]], "relaxed_in": "r²SCAN+rVV10", "starting_structure": "a calculated one from the Alexandria database"}, "values": {"infrared_active_lines": 10, "strongest_line_cm-1": null}, "ground_state": {"method": "r²SCAN+rVV10", "program": "dft", "energy_above_hull_meV_per_atom": 4, "magnetic_order": "none"}, "notes_on_the_results": {"notes": ["In r²SCAN+rVV10 the least direct gap is only 0.24 eV, under our limit of 0.3 eV, below which the response to a field may not be converged. So the spectrum's numbers are only as calculated, and none but the number of lines counts as a value.", "The Born charges, as means over directions and each element's atoms, are 1.12 for Ag, 0.91 for Cu, 2.83 for In and −1.92 for Te. A line's dipole needn't follow from the mean Born charges, since their principal values run from −2.82 to −1.20 for Te.", "The highest longitudinal wave lies at 188 cm⁻¹.", "Spin–orbit coupling more than halves the gap in r²SCAN+rVV10, so these values, which leave it out, may be far off."]}, "run_times": {"this_property": ["r²SCAN+rVV10 finite-difference Γ-point phonons with their ground state (8 atoms, 147 k-points): 70 s on 16 vCPUs (AMD EPYC).", "r²SCAN DFPT permittivity and Born charges with their ground state (8 atoms, 147 k-points, 10×10×10 k-mesh for the density and further k-points of its own for the field's response): 79 s on 16 vCPUs (AMD EPYC).", "Together these used 40 vCPU-minutes."]}}